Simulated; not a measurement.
{"formula": "Cs2Ag2TiS4", "space_group": "P4_2/mcm", "property": "relaxed structure and ground state", "method": {"name": "optB86b-vdW", "program": "VASP 6.6.1", "in_general": "The crystal is relaxed with density functional theory in VASP, a plane-wave PAW code, using optB86b-vdW, a nonlocal van der Waals functional, with spin. DFT starts from a learned potential's guess (PET-MAD or PET-OMat) where that lies near the starting structure, and from the starting structure too where the guess goes far. A few collinear magnetic orders are tried wherever a moment survives, and the relaxation keeps the starting symmetry unless such an order lowers it. All this is at 0 K, for perfectly ordered crystals, without zero-point energy, spin–orbit coupling or a Hubbard U. VASP gives the energies, forces and stresses, and our own optimiser moves the atoms and the cell, with the stress corrected for the finite cutoff."}, "structure": {"cell": {"a": 5.993, "c": 13.596}, "sites": [["Cs", "4i", 0.27, 0.27, 0], ["Ag", "4e", 0, 0.5, 0.25], ["Ti", "2b", 0, 0, 0.25], ["S", "8o", 0.2163, 0.2163, 0.3522]], "relaxed_in": "optB86b-vdW", "starting_structure": "a measured one from the Crystallography Open Database", "before_relaxation": {"space_group": "P4_2/mcm", "cell": {"a": 6.024, "c": 13.566}, "sites": [["Cs", "4i", 0.2714, 0.2714, 0], ["Ag", "4e", 0, 0.5, 0.25], ["Ti", "2b", 0, 0, 0.25], ["S", "8o", 0.2148, 0.2148, 0.3519]]}}, "values": {"volume_Å3_per_atom": 27.13, "density_g_per_cm3": 4.47, "formation_energy_eV_per_atom": -1.091, "band_gap_eV": 1.52, "least_direct_gap_eV": 1.82, "magnetic_order": "none"}, "measured": ["Measured at 153 K: a = 6.024 Å and c = 13.566 Å (Huang and Ibers, Inorganic Chemistry, 2001; COD 4319682). The relaxed volume is 0.8% smaller. In the measured cell, the relaxed fractional coordinates put every atom within 0.02 Å of its measured place."], "notes_on_the_results": {"notes": ["Relaxed Cs₂Ag₂TiS₄: space group P4_2/mcm, 18 atoms in the primitive cell, 27.13 Å³ per atom, 4.47 g/cm³", "Neighbours: Cs has 8 S (4 at 3.55 and 4 at 3.69 Å) [CsS₈ cube]. Ag has 4 S at 2.55 Å and 2 Ti at 3.00 Å [AgS₄ tetrahedron, angles 96 to 119°]. Ti has 4 S at 2.30 Å and 4 Ag at 3.00 Å [TiS₄ tetrahedron]. S has 1 Ti at 2.30 Å, 2 Ag at 2.55 Å and 4 Cs (2 at 3.55 and 2 at 3.69 Å). The shortest Cs–Cs distance is 3.90 Å.", "Formation energy: −1.091 eV per atom, from bcc Cs (space group Im-3m), fcc Ag (space group Fm-3m), ω-Ti (space group P6/mmm; optB86b-vdW puts this form 11 meV per atom lower than hcp Ti) and orthorhombic S₈ (space group Fddd).", "Magnetism: no moments survive from a start with parallel spins.", "Band gap (optB86b-vdW): 1.52 eV, indirect, from M to Γ. The least direct gap is 1.82 eV, at M."]}, "run_times": {"this_calculation": ["VASP, optB86b-vdW single point, 2 runs (18 atoms): 78 s (75 k-points) and 3.9 min (18 k-points, spin-polarised, light settings) on 32 vCPUs.", "The learned potential PET-OMat, finite-difference Hessian to precondition DFT's relaxation (18 atoms): 9 s on 4 vCPUs (AMD EPYC).", "VASP, optB86b-vdW relaxation (18 atoms, 18 k-points, 4 steps): 3.8 min on 32 vCPUs (Intel Xeon).", "VASP, optB86b-vdW single point with band energies (18 atoms, 18 k-points, bands at 41 k-points): 1.9 min on 32 vCPUs (AMD EPYC).", "Together these used 5.8 vCPU-hours."]}}